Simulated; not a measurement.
{"formula": "AgCdCl3", "space_group": "C2/m", "property": "relaxed structure and formation energy", "method": {"name": "r²SCAN+rVV10", "program": "dft"}, "notes": ["A learned potential took the relaxation's first steps, and DFT finished it. No distortion of lower symmetry was looked for, except any that an order of spins or orbitals brings, so the crystal may be unstable against one.", "The hull is built from a list of measured and predicted phases of these elements, in the same method. Most of those were relaxed by a learned potential and then loosely by DFT, which in a few left the potential's cell as it was.", "In our tests the cohesive energies of 22 transition metals missed by 0.4 eV per atom on average, and a compound carries its elements' errors in proportion.", "A label such as Cl1 counts that element's sites, in the structure's order.", "The formation energy is relative to fcc Ag, hcp Cd and Cl₂ molecules.", "Our list of phases has no other structure of this formula, so none was compared.", "r²SCAN+rVV10 puts Cu's and Ag's filled d levels too high, so such a compound's gap is typically 1 to 2 eV too narrow, and can close."], "values": {"formation_energy_eV_per_atom": -1.099, "energy_above_hull_meV_per_atom": 28, "cohesive_energy_eV_per_atom": 2.79, "band_gap_eV": 2.45, "gap_is_direct": true, "least_direct_gap_eV": 2.45, "density_g_per_cm3": 4.53, "volume_Å3_per_atom": 23.92, "magnetic_order": "none", "dimensions_of_bonding": 3, "is_polar": false, "nearest_neighbours_Å": {"Ag–Cl": 2.49, "Cd–Cl": 2.55}, "neighbours": {"Ag": "4 Cl (1 at 2.49, 2 at 2.55 and 1 at 2.93 Å) and 1 Ag at 2.91 Å [AgCl₄, with angles of 87, 95, 101 and 129°]", "Cd": "6 Cl at 2.55 to 2.69 Å [CdCl₆ octahedron, angles 84 to 97°]", "Cl1": "3 Cd (2 at 2.68 and 1 at 2.69 Å) and 1 Ag at 2.93 Å", "Cl2": "1 Ag at 2.49 Å and 2 Cd at 2.62 Å", "Cl3": "2 Ag at 2.55 Å and 1 Cd at 2.55 Å"}, "shortest_distances_of_other_pairs_Å": {"Cd–Cd": 3.93}, "lowest_mixture_of_other_formulas": [{"formula": "CdCl2", "space_group": "R-3m", "share_of_atoms": 0.6, "formation_energy_eV_per_atom": -1.429, "structure_is_from": "the Materials Project"}, {"formula": "AgCl", "space_group": "Fm-3m", "share_of_atoms": 0.4, "formation_energy_eV_per_atom": -0.673, "structure_is_from": "the Materials Project"}], "energy_above_that_mixture_meV_per_atom": 28}, "structure": {"cell": {"a": 16.292, "b": 3.929, "c": 7.51, "beta": 95.57}, "sites": [["Ag", "4i", 0.0675, 0, 0.3861], ["Cd", "4i", 0.3332, 0, 0.1599], ["Cl", "4i", 0.1682, 0, 0.0835], ["Cl", "4i", 0.1871, 0, 0.6184], ["Cl", "4i", 0.4892, 0, 0.2358]], "relaxed_in": "r²SCAN+rVV10", "before_relaxation": {"source": "a calculated one from the Alexandria database", "space_group": "C2/m", "cell": {"a": 16.774, "b": 4.043, "c": 7.817, "beta": 98.97}, "sites": [["Ag", "4i", 0.0624, 0, 0.3776], ["Cd", "4i", 0.3321, 0, 0.1645], ["Cl", "4i", 0.1711, 0, 0.0728], ["Cl", "4i", 0.1806, 0, 0.6171], ["Cl", "4i", 0.4885, 0, 0.2313]]}}, "notes_on_the_results": {"notes": ["Through its 4 Cl, Ag shares corners with 2 Ag (Ag–Cl–Ag 101°) and 7 Cd. Through its 6 Cl, Cd shares edges with 4 Cd, and corners with 7 Ag.", "The crystal's strongest bonds, judged by their lengths, formed layers before its relaxation, and now form a three-dimensional network. A bond that joins them, Ag–Cl, has shortened from 3.22 to 2.93 Å.", "No moments survive from a start with parallel spins.", "The band gap is direct, at Γ. The valence bands are as high at the zone-boundary point k = (0, 0, 0.5), to within 0.01 eV. Here k is in the reciprocal axes of the conventional cell."], "on_the_method": {"known_error": "On compounds with a large volume per atom in our tests, it missed measured formation enthalpies by 0.06 eV per atom and volumes by 1.7% on average. Its competing phases and elements may have used any of our builds. Put on one zero, their energies agreed within 0.13 meV per atom in nine of ten, but about one magnetic run in fifty ended in another state."}}, "run_times": {"relaxation_and_ground_state": ["The learned potential PET-MAD, first guess at the structure, which DFT may not use (10 atoms): 17 s on 4 vCPUs (Intel Xeon).", "r²SCAN+rVV10 single point (10 atoms, 36 k-points, spin-polarised): 29 s on 4 vCPUs (Intel Xeon).", "r²SCAN+rVV10 relaxation, 2 runs (10 atoms): 10 s (36 k-points, 7 steps) and 11 s (200 k-points, 2 steps) on 16 vCPUs (Intel Xeon).", "r²SCAN+rVV10 single point with band energies (10 atoms, 36 k-points, bands at 88 k-points): 7 s on 16 vCPUs (Intel Xeon).", "r²SCAN+rVV10 single point with band energies (10 atoms, 36 k-points, bands at 21 k-points): 12 s on 4 vCPUs (Intel Xeon).", "Together these used 11 vCPU-minutes."]}}